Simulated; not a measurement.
{"film": "amorphous In–Sn–Zn oxide (In:Sn:Zn = 4:1:1)", "defect": "one H in an oxygen vacancy", "series": "Single H atoms in oxygen vacancies in amorphous In–Sn–Zn oxide (In:Sn:Zn = 4:1:1), from site to site", "method": "Plane-wave PAW DFT in our DFT code, at the one k-point (¼, ¼, ¼) and at the film's own fixed lattice. r²SCAN found the structures, with the middle of a smooth cutoff at 330 eV in the searches and then at 540 eV. HSE06, DD-PBE0 and HISS are single points at those structures, at 510 eV. DD-PBE0 has 1/ε∞ = 0.248 of exact exchange, by the film's calculated ε∞, and HISS is a double range-separated hybrid. An even number of electrons was relaxed without spin, and then tested for a lower magnetic state in r²SCAN, but in the hybrids only at saddles with a narrow gap. \"HSE06, relaxed\" is no single point, but has each structure converged again in HSE06. At each charge DFT relaxed starting structures about the site, and for a full shell that stayed there a learned potential proposed more. The lowest form at the site was taken, which needn't be the lowest in the cell. Where hops were searched, it then settled, step by step, into any lower minimum that it reaches with its electrons kept, either over less than 0.2 eV or, if that minimum is no hop away, by a way no higher than its lowest hop. Values are for the settled form unless they say otherwise. Only forms with the H on metal were searched, and a hydroxyl beside trapped electrons may lie lower, as one did by 1.1 eV in r²SCAN in a cell of amorphous SnO₂. Further electrons count as the defect's if a metal within 4.2 Å of the H has a good share of them, so their trap may be a new bond beside it. Some starts at −1 moved metals, an O or the H by 1 to 3 Å to make room for one, and how fast such a form arises is unknown. The learned potential followed up only the first round of those starts, and only where that gave a new or lower form. A formation energy has the Fermi level at the conduction edge, counts O from ½O₂ and H from ½H₂ at rest, and has Kumagai and Oba's correction for a charge's images. A level (q/q′) is the Fermi level at which those charges tie. Levels are counted from the same method's conduction edge in the perfect cell, with its atoms at rest, so a negative one is in the gap and a positive one in the band. That edge is at Γ, from a 2×2×2 mesh. Electrons that spread over more than a quarter of the atoms are the band's, and give no value. Atoms' shares and charges, lengths and harmonic wavenumbers are r²SCAN's. A free energy adds the ideal gas and three modes for each atom that comes or goes, and no other change in the film's vibrations or edges. To see whether the glass itself had relaxed, each full shell's form was undone, with any missing O put back in the best of up to 25 holes. A form one hop away wasn't, and may include such a gain. It's the end of one of the lowest few hops, and others may end lower. A metal counts as bonded to O and to H within 2.65 and 2.45 Å for In, 2.6 and 2.35 Å for Sn and 2.5 and 2.25 Å for Zn. A bond to O is broken or made if it passes that by 0.15 Å on both sides. Coordinates are in Å from the O, the vacant site, the H or the middle of two H.", "film's_making": "The film is modelled by 6 cubic and periodic cells of 150 atoms, with no surface and no hydrogen of their own. They're fully oxidised (In at +3, Sn at +4, Zn at +2), so no cation dopes them, and they have no carriers. A learned potential cooled each from a melt, at 30 K/ps from 1,900 to 700 K, at no pressure. Its cations began mixed at random, and cells so small can't show whether they would separate. r²SCAN relaxed the cells to zero pressure, though a cube keeps a shear stress, mostly of 1 to 2 GPa, and aged them: it put a vacancy (neutral, and +2) or a proton at each O, or a hydride beside each metal atom, relaxed, undid that and relaxed again, and kept forms that were over 0.04 eV lower with no O–O or metal–metal bond. A wider search can still find lower ones. A sputtered or ALD film isn't made so, and its structure may differ.", "known_errors": "A random sample of defects was repeated, across some tens of amorphous oxides of In or Sn with various other cations. At the same structures, 34 r²SCAN levels differed in VASP by 0.03 eV, and 70 formation energies by 0.05 (root mean squares; 2 and 4% of the gap). From each method's conduction edge, 136 levels lay on average 0.53 eV higher in r²SCAN than in the RPA with G₀W₀'s edge, and 0.38 higher in HSE06 (20 and 14% of G₀W₀'s gap). DD-PBE0's and HISS's differed from the RPA's by 2 and 4% of it (root mean squares), though their gaps are 19 and 23% wider. None of those was a one-electron level, or that of a hydroxyl's own search. The following tests are of the same methods in amorphous In–Ga–Zn oxides, and not in this film. At 34 sites r²SCAN's search was repeated with twice the effort and another seed. Of their 60 forms, 49 kept their energy within 0.05 eV. Seven came out lower, by up to 0.4 eV (about 30% of r²SCAN's gap), and four higher, by up to 0.75. Forms in five compositions were relaxed again in cells eight times as large, in r²SCAN at the lower cutoff and with no new search. Some bare vacancies then gave their electrons to the band, and fell by 0.4 to 1.5 eV (30% of r²SCAN's gap or more), so the small cell can hold forms that a film wouldn't. They were all three neutral ones whose filled level lay within 0.3 eV of the conduction edge, three of 13 from there to 0.7, and seven of nine at +1 within 0.6, but none of 13 deeper forms. With electrons kept at the defect, 39 levels moved by 0.05 eV (root mean square; 4% of that gap), and 81 formation energies by 0.06, but 20 others, in which more than five atoms move over 0.5 Å, by 0.18 (15%). Those tests were made before starts that rearrange the film were added at −1. With about twice the starts, that form's energy then stayed within 0.05 eV at 11 of 16 sites, fell at two, by up to 0.7 eV (about half of r²SCAN's gap), and rose at three, by up to 0.5. In cells eight times as large, 20 forms with two electrons trapped beside one H were relaxed again too. Five of the nine whose filled level lay over r²SCAN's conduction edge or within 0.3 eV of it gave them to the band, but none of 11 deeper ones. With their electrons kept, their levels moved by 0.05 eV (root mean square; 3% of r²SCAN's gap).", "lab_check": "Nothing that this method gives for defects in this film has been checked against measurements. Against six measured amorphous oxides with Sn or Mg, HSE06's gaps were on average 31% too narrow, and HISS's and DD-PBE0's 12 and 15% off (root mean squares). What follows is of the same method in oxides of In, Ga and Zn alone. We found no measured thermodynamic level or formation energy of this defect in an amorphous film, so those and their trends with composition are unchecked. In crystalline ZnO, r²SCAN makes H on an O site a shallow donor, as is observed. Five of hydrogen's harmonic wavenumbers in crystalline ZnO and In₂O₃ were 5.3% from measured ones in r²SCAN (root mean square, with the stretches' anharmonicity taken out), which just misses our bar of 5%. This defect's two were 8% low and 5% high. HSE06's gap of amorphous InGaZnO₄ is 21% under measured ones, and DD-PBE0's and HISS's are 8 to 9% over.", "cell": {"atoms": "In40 Sn10 Zn10 O90", "side_Å": 12.62, "film's_density_g/cm³": 6.72}, "site": "cell 5, site 71 (InZn2), an O that was chosen at random, apart from its cell's others", "that_O_in_the_perfect_film": {"its_metals_(and_how_many_O_each_has)": "Zn at 1.90 Å (4 O), Zn at 1.94 Å (4 O), In at 2.04 Å (5 O)", "Bader_charge_e": -1.26, "electron's_potential_energy_over_the_mean_at_O_eV": 0.65, "atoms_within_3.5_Å_xyz": "O 0.00 0.00 0.00; Zn -1.47 -1.20 0.15; Zn 1.49 -1.10 0.56; In 0.00 1.69 -1.15; O -0.60 -2.74 -0.97; O 2.43 -1.26 -1.28; O 0.81 2.18 2.02; O -2.00 1.62 -1.82; O 0.74 -2.37 1.96; O -2.10 -1.17 2.07; O 2.89 -0.08 1.62; O 2.50 1.84 -1.20"}, "cell's_gap_eV": {"r²SCAN": 1.11, "HSE06": 2.09, "DD-PBE0": 2.77, "HISS": 3.01, "HSE06, relaxed": 2.17}, "calculated_static_permittivity_in_the_correction": 15.4, "charges": [{"charge": "+1", "starting_structures": "28", "hydrogen_is": "H on metal", "hydrogen": [{"nearest_O_Å": 2.855, "its_metals": "Zn at 1.77 Å (3 O), In at 1.84 Å (3 O)", "Bader_charge_e": -0.4}], "from_the_chosen_site_Å": 0.42, "film's_change": {"furthest_move": "O by 1.16 Å", "move_over_0.5_Å": "4 O, 3 Zn and 2 In", "bonds_broken": "4 In–O and 1 Zn–O", "bonds_made": "3 In–O, 1 Sn–O and 1 Zn–O"}, "atoms_within_3.5_Å_xyz": "H 0.00 0.00 0.00; Zn -1.07 -1.32 0.51; In 0.25 1.64 -0.80; O -0.27 -2.74 -0.74; O -1.63 1.59 -1.82; O 1.24 1.95 1.82; O 1.53 -1.32 2.38; O 2.72 -1.27 -1.08; O -2.81 -1.45 -0.36; O -1.57 -1.37 2.42; Zn 2.71 -1.50 0.86; O 1.00 1.24 -2.85; O -2.30 1.75 1.62", "H's_wavenumbers_cm⁻¹": [1490, 710, 562], "formation_energy_eV": {"r²SCAN": 1.96, "HSE06": 2.0, "DD-PBE0": 2.3, "HISS": 2.67, "HSE06, relaxed": 2.0}, "of_which_the_images'_correction_in_r²SCAN_eV": 0.05, "to_add_for_a_free_energy_eV": {"note": "Those two gases can't be in equilibrium together. In H₂, water sets a far lower potential for O, which wasn't calculated."}}, {"charge": "0", "starting_structures": "3, of which 2 gave electrons to the conduction band", "hydrogen_is": "H on metal", "hydrogen": [{"nearest_O_Å": 2.79, "its_metals": "Zn at 1.69 Å (3 O), Zn at 1.80 Å (3 O)", "Bader_charge_e": -0.45}], "trapped_electrons": {"of_the_highest_filled_level": "In with 4 O has 13% (and gains 0.27 e), In with 4 O has 9% (and gains 0.19 e), In with 5 O has 9% (and gains 0.15 e)", "closest_of_those_metals": "In–In at 3.51 Å, against 3.56 in the perfect film"}, "from_the_chosen_site_Å": 0.24, "film's_change": {"furthest_move": "O by 2.13 Å", "move_over_0.5_Å": "2 O and 2 In", "bonds_broken": "4 In–O", "bonds_made": "3 In–O"}, "trapped_electrons'_Kohn–Sham_level_eV": {"r²SCAN": 0.2, "HSE06": -0.13, "DD-PBE0": -0.75, "HISS": -0.53, "HSE06, relaxed": -0.1}, "formation_energy_eV": {"r²SCAN": 5.56, "HSE06": 5.45, "DD-PBE0": 5.47, "HISS": 5.86, "HSE06, relaxed": 5.35}}, {"charge": "−1", "starting_structures": "99, of which 87 gave electrons to the conduction band and 2 went to another place or bonding", "hydrogen_is": "H on metal", "hydrogen": [{"nearest_O_Å": 2.795, "its_metals": "Zn at 1.69 Å (3 O), Zn at 1.78 Å (3 O)", "Bader_charge_e": -0.45}], "trapped_electrons": {"of_the_highest_filled_level": "In with 4 O has 12% (and gains 0.37 e), In with 4 O has 12% (and gains 0.42 e), In with 4 O has 11% (and gains 0.37 e)", "closest_of_those_metals": "In–In at 3.13 Å, against 3.56 in the perfect film"}, "from_the_chosen_site_Å": 0.3, "film's_change": {"furthest_move": "O by 2.27 Å", "move_over_0.5_Å": "2 O and 2 In", "bonds_broken": "5 In–O", "bonds_made": "3 In–O"}, "atoms_within_3.5_Å_xyz": "H 0.00 0.00 0.00; Zn -1.39 -0.96 0.01; Zn 1.47 -0.92 0.38; O -0.63 -2.49 -1.09; O 0.87 -2.06 1.87; O -2.05 -0.88 1.90; O 2.39 -1.02 -1.43; In 0.06 2.30 -1.94; O 0.75 2.41 1.88; O 2.83 0.21 1.39; O -1.99 1.86 -1.79; O -3.14 -1.23 -0.81", "H's_wavenumbers_cm⁻¹": [1314, 999, 627], "trapped_electrons'_Kohn–Sham_level_eV": {"r²SCAN": -0.02, "HSE06": -0.5, "DD-PBE0": -1.13, "HISS": -0.96, "HSE06, relaxed": -0.6}, "formation_energy_eV": {"r²SCAN": 5.89, "HSE06": 5.56, "DD-PBE0": 5.27, "HISS": 5.58, "HSE06, relaxed": 5.52}, "of_which_the_images'_correction_in_r²SCAN_eV": 0.08, "to_add_for_a_free_energy_eV": {"for its H, against 0.05 bar of H₂": {"100 °C": 0.3}, "note": "Those two gases can't be in equilibrium together. In H₂, water sets a far lower potential for O, which wasn't calculated."}}], "level_(+1/−1)_from_the_conduction_edge_eV": {"r²SCAN": 1.97, "HSE06": 1.78, "DD-PBE0": 1.49, "HISS": 1.46, "HSE06, relaxed": 1.76}, "stable_charge_at_the_conduction_edge,_before_any_hop": {"r²SCAN": "+1", "HSE06": "+1", "DD-PBE0": "+1", "HISS": "+1", "HSE06, relaxed": "+1"}, "those_methods_agree_on_it": true, "formation_energy_of_this_site's_vacancy_with_no_H,_before_any_settling_elsewhere,_by_charge_eV": {"+2": {"r²SCAN": 1.57, "HSE06": 1.72, "DD-PBE0": 2.32, "HISS": 2.79, "HSE06, relaxed": 1.8}, "0": {"r²SCAN": 2.87, "HSE06": 2.69, "DD-PBE0": 2.71, "HISS": 3.15, "HSE06, relaxed": 2.63}}, "energy_of_filling_it_from_H₂,_for_each_H,_with_electrons_at_the_conduction_edge_eV": {"from charge 0 to +1": {"r²SCAN": -0.92, "HSE06": -0.69, "DD-PBE0": -0.41, "HISS": -0.49, "HSE06, relaxed": -0.63}, "from charge +2 to +1": {"r²SCAN": 0.39, "HSE06": 0.27, "DD-PBE0": -0.02, "HISS": -0.13, "HSE06, relaxed": 0.2}}, "notes": ["At charge +1, the film doesn't go back once the defect is undone, but in r²SCAN stays 0.09 eV over where it began.", "At charge 0, in r²SCAN, HSE06, HISS and relaxed HSE06, the highest filled level lies over the conduction edge or within 0.6 eV of it, so in a larger cell the band may take its electrons.", "At charge −1, in r²SCAN, the highest filled level lies over the conduction edge or within 0.3 eV of it, so in a larger cell the band may take its electrons.", "At charge −1, a start in which the vacancy or its H went to another place or bonding lay 1.1 eV lower in the search.", "At charge −1, the film doesn't go back once the defect is undone, but in r²SCAN stays 0.22 eV over where it began."], "note_on_the_runs": "A run of rough relaxations has up to four, with the time of all and the steps of the longest.", "run_times": ["rough r²SCAN relaxations of a search, in our DFT code, 54 runs (150 atoms): 57 to 2,138 s each on 4 vCPUs (AMD EPYC, AMD EPYC 9755, Intel Xeon).", "relaxations with a learned potential, and not DFT (150 atoms): 8 s on one shared H100.", "r²SCAN relaxation and single point, in our DFT code, 6 runs (150 atoms): 180 to 472 s each on 8 vCPUs (AMD EPYC, AMD EPYC 9755, Intel Xeon).", "single points in HSE06, DD-PBE0, HISS, with the search for lower states, in our DFT code, 4 runs (150 atoms): 35 to 153 s each on one H100.", "HSE06 relaxation and single point, in our DFT code, 4 runs (150 atoms): 20 to 52 s each on one H100.", "r²SCAN force constants by finite differences, in our DFT code, 3 runs (150 atoms): 230 to 400 s each on 8 vCPUs (Intel Xeon).", "the molecule O₂ in each method, in our DFT code (2 atoms): 44 s on one H200.", "the molecule H₂ in each method, in our DFT code (2 atoms): 56 s on one H200.", "single points in r²SCAN, HSE06, DD-PBE0, HISS, with the search for lower states, in our DFT code (150 atoms): 2,182 s on 32 vCPUs (AMD EPYC).", "single points in HSE06, with the search for lower states, in our DFT code (150 atoms): 34 s on one H100."]}